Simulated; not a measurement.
{"title": "C₂H₂(g) → C₂H₂*, at two top atoms that face each other across a trough (bare C and bare C) on otherwise H-covered diamond(110)", "sort": "addition to dangling bonds", "process": "epitaxy on diamond from the vapour, or its doping, pretreatment or contamination", "equation": "C₂H₂(g) → C₂H₂*", "surface": "H-covered diamond(110): unreconstructed. Each dangling bond bears H, except at the reacting site. The site is two top atoms that face each other across a trough (C and C), which are bare. What it costs to uncover a site isn't counted. In the equation, * marks a group on the surface.", "molecules": ["acetylene"], "series": [{"series": "addition to dangling bonds, as the crystal changes (reaction: C₂H₂(g) → C₂H₂*; face: (110); cover of the other sites: H; site: two top atoms that face each other across a trough)", "what_changes": "the crystal", "here": "diamond, at two top atoms that face each other across a trough (bare C and bare C)"}, {"series": "addition to dangling bonds, as the reaction changes (crystal: diamond; face: (110); cover of the other sites: H; at two top atoms that face each other across a trough (bare C and bare C))", "what_changes": "the reaction", "here": "C₂H₂(g) → C₂H₂*"}], "method": {"slab": "The slab has 4 atomic layers, and was built at the bulk's r²SCAN+rVV10 lattice constants. Its lowest layer is held, as is the underside's ending of H. The top's reconstruction and cover were chosen, and weren't tested against others. For this record DFT relaxed all but the 48 held atoms of the slab's 142 (C₉₆H₄₆), in a periodic cell of 10.06 by 10.67 Å at 90° (1.07 nm²) that is 22.5 Å high.", "dft": "Plane-wave PAW DFT in our DFT code, with a cutoff of 510 eV (around which the plane waves fade out), a 2×2 mesh of k-points shifted from Γ by 0.5 and 0.5 of a step, Gaussian smearing of 0.02 eV and a dipole correction. Each gas is one molecule in a box, at the same cutoff. Structures were converged on r²SCAN+rVV10's own forces, to 0.03 eV/Å unless a doubt says otherwise, by our optimiser, in which a learned potential only chooses the next point. Each energy is then a single point with a search for lower electronic states, magnetic ones included. The values in HSE06-D3(BJ), rev-vdW-DF2, RPBE and ωB97M-V are such single points on r²SCAN+rVV10's structures, and not those methods' own minima or saddles. RPBE has no dispersion term, so can put a state that dispersion binds, as it does a large adsorbed molecule, far too high.", "search": "Paths were searched with the potential PET-MAD (PET-MAD-S 1.6, learned from r²SCAN without spin), with D3(BJ) added. From 1 choice of reacting atoms it relaxed 95 poses with the bonds half made, tried to climb from 2 of them to saddles, and drove the bonds from 10 other starts, and found 10 paths, repeats included. One of the lowest paths was then tried in DFT. Each saddle has a negative curvature in DFT, and was followed down on both sides. A lower path, or another reaction altogether, may exist. Any barrier between the gas and the path's start wasn't searched for in DFT.", "zero_point_terms": "They are harmonic, from the vibrations of 16 atoms at and around the reacting bonds, with all the others held. Each is for r²SCAN+rVV10's own states, and needn't suit a method whose value is between others."}, "known_errors": ["This sort of step missed our check against measurements. Against the measured activation energy of acetylene's sticking on Si(001), with zero-point terms added and the lowest of our mechanisms, r²SCAN+rVV10 was 0.50 eV too low (311% of its size). On the same structures the error was 0.48 eV (302%) in HSE06-D3(BJ), 0.41 eV (255%) in rev-vdW-DF2, 0.01 eV (6%) in RPBE. An apparent activation energy of sticking is only a rough measure of the saddle's energy from the gas.", "In 94 random steps of this kind, a second search with two to four times the tries found a path more than 0.1 eV lower, or one with no barrier, in 6, where barriers averaged 1.0 eV. Six slower ones hadn't ended, and neither search can find a mechanism that wasn't among its routes.", "On our structures, mostly of non-metals, VASP's single points repeated 133 of r²SCAN+rVV10's barriers to 0.008 eV on average (1% of their mean size), and 159 reaction energies to 0.012 eV (1%). A finer k-mesh moved such values by under 0.01 eV on average (under 1%), and by 0.17 eV at most.", "Energies are electronic ones, extrapolated to no smearing, with no zero-point, thermal or entropy terms and no spin–orbit coupling. They hold for this slab and coverage, and the slab's size wasn't varied for this case."], "reacting_bonds": {"site_and_mechanism": "one C atom bonds to each site", "bonds_to_form": ["C143–C11", "C144–C14"]}, "outcome": "One saddle was found on the path.", "values": [{"quantity": "barrier", "definition": "The energy of the saddle less that of the path's start.", "eV": {"r²SCAN+rVV10": 0.44, "HSE06-D3(BJ)": 0.51, "rev-vdW-DF2": 0.47, "RPBE": 0.79, "ωB97M-V": 0.59}, "agreement": "The slab's 4 methods with dispersion span 0.15 eV, or 34% of r²SCAN+rVV10's value.", "zero_point_term_to_add_eV": {"r²SCAN+rVV10": -0.02}}, {"quantity": "saddle's energy from the gas", "definition": "The energy of the saddle less that of the reactants apart. It's negative where the saddle lies below the gas's level.", "eV": {"r²SCAN+rVV10": 0.18, "HSE06-D3(BJ)": 0.24, "rev-vdW-DF2": 0.23, "RPBE": 0.83, "ωB97M-V": 0.31}, "agreement": "The slab's 4 methods with dispersion agree on the sign, and span 0.13 eV, or 72% of r²SCAN+rVV10's value. RPBE, without dispersion, has the same sign as r²SCAN+rVV10.", "zero_point_term_to_add_eV": {"r²SCAN+rVV10": 0.0}}, {"quantity": "reverse barrier", "definition": "The energy of the saddle less that of the path's end.", "eV": {"r²SCAN+rVV10": 4.79, "HSE06-D3(BJ)": 5.21, "rev-vdW-DF2": 4.94, "RPBE": 4.55, "ωB97M-V": 5.35}, "agreement": "The slab's 4 methods with dispersion span 0.56 eV, or 12% of r²SCAN+rVV10's value.", "zero_point_term_to_add_eV": {"r²SCAN+rVV10": -0.25}}, {"quantity": "largest rise", "definition": "Each method's own largest rise from one state to a later one, between the reactants and the products, among the states that it calculated. In r²SCAN+rVV10 it's from the path's start to the saddle.", "eV": {"r²SCAN+rVV10": 0.44, "HSE06-D3(BJ)": 0.51, "rev-vdW-DF2": 0.47, "RPBE": 0.83, "ωB97M-V": 0.59}, "agreement": "The slab's 4 methods with dispersion span 0.15 eV, or 34% of r²SCAN+rVV10's value.", "zero_point_term_to_add_eV": {"r²SCAN+rVV10": -0.02}}, {"quantity": "adsorption energy", "definition": "The energy of the path's start less that of the reactants apart. It's negative where the gas binds, before it reacts. Only places near the reacting sites were searched.", "eV": {"r²SCAN+rVV10": -0.26, "HSE06-D3(BJ)": -0.28, "rev-vdW-DF2": -0.25, "RPBE": 0.04, "ωB97M-V": -0.28}, "agreement": "The slab's 4 methods with dispersion agree on the sign, and span 0.03 eV, or 12% of r²SCAN+rVV10's value. RPBE, without dispersion, has the opposite sign to r²SCAN+rVV10.", "zero_point_term_to_add_eV": {"r²SCAN+rVV10": 0.01}}, {"quantity": "reaction energy", "definition": "The energy of the path's end less that of the reactants apart. It's negative where the step releases energy. The product is the minimum in which this path ends, and may not be the lowest.", "eV": {"r²SCAN+rVV10": -4.61, "HSE06-D3(BJ)": -4.98, "rev-vdW-DF2": -4.72, "RPBE": -3.72, "ωB97M-V": -5.04}, "agreement": "The slab's 4 methods with dispersion agree on the sign, and span 0.43 eV, or 9% of r²SCAN+rVV10's value. RPBE, without dispersion, has the same sign as r²SCAN+rVV10.", "zero_point_term_to_add_eV": {"r²SCAN+rVV10": 0.24}}], "rate_constants": {"about": "log₁₀ of rates in s⁻¹ over one saddle at one site, by harmonic transition-state theory. Each takes its method's energies, and r²SCAN+rVV10's quantum vibrations of the atoms that the zero-point terms cover, with those under 50 cm⁻¹ raised to that. The spread is that of the methods with dispersion. It isn't the whole error, since tunnelling, other paths, anharmonic motion and the other atoms' entropy are left out. None is given where a barrier is too low for the theory, or from a molecule that the method binds by under 3kT. They haven't been checked against measurements, and aren't rates of growth or etching.", "tables": [{"of": "From the gas over the saddle. It's for a free site and an ideal gas at 1 Torr, and holds while adsorbed molecules mostly desorb again. None is given where they would mostly fill the site.", "rates": [{"celsius": 700, "log10_per_second": {"r²SCAN+rVV10": 2.2, "HSE06-D3(BJ)": 1.9, "rev-vdW-DF2": 1.9, "RPBE": -1.2, "ωB97M-V": 1.5}, "spread_in_decades": 0.7}, {"celsius": 900, "log10_per_second": {"r²SCAN+rVV10": 2.4, "HSE06-D3(BJ)": 2.2, "rev-vdW-DF2": 2.2, "RPBE": -0.4, "ωB97M-V": 1.9}, "spread_in_decades": 0.5}, {"celsius": 1100, "log10_per_second": {"r²SCAN+rVV10": 2.6, "HSE06-D3(BJ)": 2.4, "rev-vdW-DF2": 2.5, "RPBE": 0.3, "ωB97M-V": 2.2}, "spread_in_decades": 0.4}]}, {"of": "From the path's start over the saddle. The molecule can desorb instead, so this doesn't rank gases by how readily they react.", "rates": [{"celsius": 700, "log10_per_second": {"r²SCAN+rVV10": null, "HSE06-D3(BJ)": 8.9, "rev-vdW-DF2": null, "RPBE": null, "ωB97M-V": 8.5}}]}, {"of": "Backwards from the path's end over the saddle.", "rates": [{"celsius": 700, "log10_per_second": {"r²SCAN+rVV10": -8.0, "HSE06-D3(BJ)": -10.2, "rev-vdW-DF2": -8.8, "RPBE": -6.7, "ωB97M-V": -10.9}, "spread_in_decades": 2.9}, {"celsius": 900, "log10_per_second": {"r²SCAN+rVV10": -3.8, "HSE06-D3(BJ)": -5.6, "rev-vdW-DF2": -4.4, "RPBE": -2.7, "ωB97M-V": -6.2}, "spread_in_decades": 2.4}, {"celsius": 1100, "log10_per_second": {"r²SCAN+rVV10": -0.8, "HSE06-D3(BJ)": -2.4, "rev-vdW-DF2": -1.4, "RPBE": 0.1, "ωB97M-V": -2.9}, "spread_in_decades": 2.1}]}]}, "states": {"about": "All of these are r²SCAN+rVV10's, unless a key names another method. An atom's number is its place in the cell, and a bonded neighbour is any atom within about 1.3 times the sum of the covalent radii, which at a saddle can be a mere contact. Energies count from the surface before the step, with any arriving gas far away. An imaginary wavenumber is from DFT's curvature along a direction that the optimiser's model gave, so its size is a lower limit. Stiff vibrations are the harmonic ones above 1300 cm⁻¹, of the atoms around the reacting bonds alone. Bader's charges are left out where their basins were doubtful, and on a slab with covalent bonds between like atoms, where their signs can mislead. Löwdin's are on another scale, and are too positive by the electrons that their orbitals miss, as their mean shows. Atoms' moments are Hirshfeld's. A slab's gap and edges are those of the whole thin slab at its k-points, surface states and underside included, so they aren't the material's own. Those points omit Γ, so they can overstate even the slab's gap, and serve only to compare states. Where a molecule has no bound empty level, its LUMO is a state of its box. The dipole is the whole cell's, and is positive where its positive end is on top.", "in_order": [{"state": "the surface before the step", "is": "a minimum", "stiff_vibrations_per_cm": [1346, 1349, 1355, 1358, 3029, 3030, 3031, 3033], "bonded_neighbours_Å": {"C11": "C6 1.49, C35 1.49, C7 1.49", "C14": "C19 1.48, C38 1.49, C18 1.49"}, "bader_charges_e": {"C11": -0.08, "C14": -0.08}, "loewdin_charges_e": {"C11": -0.01, "C14": -0.01, "mean of all atoms": 0.02}, "moments_muB": {"cell": 0.0, "C14": 0.55, "C11": -0.55}, "gap_eV": {"r²SCAN+rVV10": 2.44, "HSE06-D3(BJ)": 3.15}, "band_edges_from_the_vacuum_eV": {"r²SCAN+rVV10": {"highest_filled": -3.72, "lowest_empty": -1.28}, "HSE06-D3(BJ)": {"highest_filled": -4.14, "lowest_empty": -0.99}}, "dipole_e_Å": -0.15}, {"state": "the arriving gas", "is": "a molecule of C₂H₂", "stiff_vibrations_per_cm": [2062, 3416, 3518], "bonded_neighbours_Å": {"C143": "H146 1.06, C144 1.20", "C144": "H145 1.06, C143 1.20"}, "loewdin_charges_e": {"C143": -0.16, "C144": -0.16, "mean of all atoms": 0.05}, "homo_lumo_gap_eV": {"r²SCAN+rVV10": 7.35, "HSE06-D3(BJ)": 7.76}}, {"state": "the path's start", "is": "a minimum", "energy_eV": -0.26, "lengths_Å": {"C143–C11": 3.74, "C144–C14": 3.95}, "bonded_neighbours_Å": {"C11": "C6 1.49, C35 1.49, C7 1.49", "C14": "C19 1.48, C38 1.49, C18 1.49", "C143": "H146 1.07, C144 1.20", "C144": "H145 1.06, C143 1.20"}, "loewdin_charges_e": {"C11": -0.02, "C14": 0.0, "C143": -0.16, "C144": -0.19, "mean of all atoms": 0.02}, "moments_muB": {"cell": 0.0, "C14": 0.53, "C11": -0.53}, "gap_eV": {"r²SCAN+rVV10": 2.2, "HSE06-D3(BJ)": 2.91}, "dipole_e_Å": -0.21}, {"state": "the saddle", "is": "a saddle", "energy_eV": 0.18, "lengths_Å": {"C143–C11": 2.29, "C144–C14": 2.96}, "imaginary_wavenumber_per_cm": 344, "bonded_neighbours_Å": {"C11": "C6 1.49, C7 1.49, C35 1.50", "C14": "C18 1.49, C19 1.49, C38 1.49", "C143": "H146 1.07, C144 1.23", "C144": "H145 1.06, C143 1.23"}, "bader_charges_e": {"C11": -0.04, "C14": -0.06, "C143": -0.04, "C144": -0.28, "sum over the atoms from the gas": -0.08}, "loewdin_charges_e": {"C11": 0.04, "C14": 0.01, "C143": -0.19, "C144": -0.2, "mean of all atoms": 0.02}, "moments_muB": {"cell": 0.0, "C14": 0.56, "C11": -0.42, "C144": -0.3}, "gap_eV": {"r²SCAN+rVV10": 1.68, "HSE06-D3(BJ)": 2.34}, "dipole_e_Å": -0.27}, {"state": "the path's end", "is": "a minimum", "energy_eV": -4.61, "lengths_Å": {"C143–C11": 1.51, "C144–C14": 1.51}, "bonded_neighbours_Å": {"C11": "C143 1.51, C7 1.53, C6 1.54, C35 1.54", "C14": "C144 1.51, C18 1.53, C19 1.54, C38 1.54", "C143": "H146 1.09, C144 1.33, C11 1.51", "C144": "H145 1.09, C143 1.33, C14 1.51"}, "bader_charges_e": {"C11": 0.03, "C14": 0.03, "C143": -0.06, "C144": -0.06, "sum over the atoms from the gas": -0.12}, "loewdin_charges_e": {"C11": 0.04, "C14": 0.04, "C143": -0.16, "C144": -0.16, "mean of all atoms": 0.02}, "gap_eV": {"r²SCAN+rVV10": 3.41, "HSE06-D3(BJ)": 3.89}, "dipole_e_Å": -0.07}]}, "structures": {"about": "Positions in Å of the reacting groups and the atoms that hold them, with the vacuum along +z. The slab is periodic in its plane, so two bonded atoms may be printed a cell apart. The minima and saddles are r²SCAN+rVV10's.", "the path's start": "C6 3.78 2.72 10.64; C7 6.28 2.72 10.64; C11 5.03 3.52 10.54; C14 3.78 6.26 10.53; C18 2.53 7.07 10.64; C19 5.02 7.06 10.64; C35 5.03 4.46 9.38; C38 3.77 5.33 9.38; C143 3.93 5.38 13.59; C144 3.37 6.00 14.45; H145 2.87 6.54 15.22; H146 4.40 4.85 12.78", "the saddle": "C6 3.77 2.70 10.63; C7 6.28 2.70 10.63; C11 5.03 3.51 10.57; C14 3.77 6.28 10.53; C18 2.52 7.08 10.63; C19 5.03 7.07 10.63; C35 5.03 4.46 9.40; C38 3.77 5.33 9.39; C143 4.96 4.16 12.76; C144 4.22 5.04 13.18; H145 3.53 5.85 13.27; H146 5.65 3.37 13.00", "the path's end": "C6 3.75 2.68 10.61; C7 6.27 2.70 10.64; C11 5.01 3.57 10.66; C14 3.80 6.21 10.66; C18 2.53 7.08 10.64; C19 5.06 7.10 10.61; C35 5.03 4.45 9.40; C38 3.78 5.33 9.40; C143 4.78 4.34 11.94; C144 4.02 5.44 11.94; H145 3.74 5.93 12.87; H146 5.07 3.85 12.87"}, "run_times": ["relaxations with the learned potential PET-MAD and D3(BJ) (142 atoms): 33 s on 8 vCPUs (Intel Xeon).", "r²SCAN+rVV10 relaxation in our DFT code, with the learned potential PET-MAD choosing the steps, 7 runs (142 to 146 atoms): 95 to 461 s each on 16 vCPUs (AMD EPYC, Intel Xeon).", "r²SCAN+rVV10 single point in our DFT code, with a search for lower electronic states, 10 runs (142 to 146 atoms): 83 to 438 s each on 16 vCPUs (AMD EPYC, AMD EPYC 9755, Intel Xeon, Intel Xeon 6975P-C).", "search for the step's paths with the learned potential PET-MAD and D3(BJ) (146 atoms): 1,444 s on 16 vCPUs (AMD EPYC).", "r²SCAN+rVV10 relaxation of a molecule in our DFT code, with the learned potential PET-MAD choosing the steps (4 atoms): 30 s on 8 vCPUs (AMD EPYC).", "r²SCAN+rVV10 single point of a molecule in our DFT code, with a search for lower electronic states (4 atoms): 27 s on 8 vCPUs (AMD EPYC).", "r²SCAN+rVV10 search for saddles and their ends in our DFT code, with the learned potential PET-MAD choosing the steps (146 atoms): 3,827 s on 16 vCPUs (Intel Xeon).", "rev-vdW-DF2 single point of a molecule in our DFT code, with a search for lower electronic states (4 atoms): 10 s on 8 vCPUs (AMD EPYC).", "RPBE single point of a molecule in our DFT code, with a search for lower electronic states (4 atoms): 5 s on 8 vCPUs (AMD EPYC).", "HSE06-D3(BJ) single point of a molecule in our DFT code, with a search for lower electronic states (4 atoms): 11 s on 8 vCPUs (AMD EPYC).", "ωB97M-V single point of a molecule in our DFT code, with a search for lower electronic states (4 atoms): 32 s on 8 vCPUs (AMD EPYC).", "rev-vdW-DF2 single point in our DFT code, with a search for lower electronic states (142 atoms): 136 s on 16 vCPUs (AMD EPYC 9755).", "RPBE single point in our DFT code, with a search for lower electronic states (142 atoms): 103 s on 16 vCPUs (AMD EPYC 9755).", "HSE06-D3(BJ) single point in our DFT code, with a search for lower electronic states (142 atoms): 18 s on one H100.", "ωB97M-V single point in our DFT code, with a search for lower electronic states (142 atoms): 39 s on one H100.", "rev-vdW-DF2 single points on 3 structures in our DFT code, with a search for lower electronic states (146 atoms): 419 s on 16 vCPUs (AMD EPYC 9755).", "RPBE single points on 3 structures in our DFT code, with a search for lower electronic states (146 atoms): 290 s on 16 vCPUs (Intel Xeon 6975P-C).", "HSE06-D3(BJ) single points on 3 structures in our DFT code, with a search for lower electronic states (146 atoms): 50 s on one H100.", "ωB97M-V single points on 3 structures in our DFT code, with a search for lower electronic states (146 atoms): 124 s on one H100.", "r²SCAN+rVV10 force constants by finite differences in our DFT code, 4 runs (142 to 146 atoms): 1,224 to 4,136 s each on 16 vCPUs (AMD EPYC 9755, Intel Xeon 6975P-C).", "r²SCAN+rVV10 force constants by finite differences in our DFT code (4 atoms): 42 s on 8 vCPUs (AMD EPYC)."]}